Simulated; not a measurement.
{"formula": "Rb2PbNiBr6", "space_group": "Fm-3m", "property": "refractive index and optical absorption", "method": {"name": "r²SCAN+U+rVV10 by independent particles, moved to HSE06's gap, without excitons, local fields, phonons or spin–orbit coupling", "program": "dft", "known_error": "We have no test on magnets, and in our tests on 54 other crystals with direct gaps over 1.2 eV, it missed the refractive index measured below the gap by 3% on average."}, "notes": ["In a magnet one shift for all transitions is crude, and those within an ion's own shell, which colour many such crystals, are missing. Its magnetic order, with its orbitals, has less symmetry than the given structure, and so adds to any difference between polarisations. Domains, or warmth, would average that part out. If p, d or f levels of Pb form a band edge, spin–orbit coupling mixes them, which can brighten a weak or forbidden transition, though not one that parity forbids.", "The onsets share the error of HSE06's gap. In our tests on 44 magnetic insulators of 3d metals, HSE06 missed the measured gap, mostly an edge of absorption, by 0.7 eV on average, and was usually too wide.", "The remaining notes are on the crystal's structure and ground state.", "In our tests on five chlorides and bromides, the gap in r²SCAN with a U was up to 1.5 eV too narrow.", "With spin–orbit coupling a gap in r²SCAN+U+rVV10 is usually too narrow, so it needn't be nearer the real one than the gap without.", "r²SCAN+U+rVV10 can choose the wrong magnetic order, or give one to a crystal that really has none."], "caution": "Some of these results are doubtful; see the notes after them.", "structure": {"cell": {"a": 10.945}, "sites": [["Rb", "8c", 0.25, 0.25, 0.25], ["Pb", "4a", 0, 0, 0], ["Ni", "4b", 0.5, 0.5, 0.5], ["Br", "24e", 0.2673, 0, 0]], "relaxed_in": "r²SCAN+U+rVV10 (U = 2.4 eV on Ni)", "starting_structure": "a calculated one from the Open Quantum Materials Database"}, "values": {"refractive_index_at_long_wavelengths": 2.03, "electronic_permittivity": 4.14, "refractive_index_at_589_nm": 2.18, "abbe_number": 6.4, "onset_of_direct_absorption_at_1_per_μm_eV": 2.81, "onset_above_band_gap_eV": 0.13, "onset_of_direct_absorption_at_10_per_μm_eV": 2.93, "direct_absorption_at_589_nm_per_μm": 0, "efficiency_of_an_ideal_solar_cell_0.5_μm_thick_by_direct_absorption_percent": 6.5}, "ground_state": {"method": "r²SCAN+U+rVV10", "program": "dft", "energy_above_hull_meV_per_atom": 58, "magnetic_order": "antiferromagnetic"}, "notes_on_the_results": {"notes": ["Every transition is moved up by 0.67 eV, which makes the least direct gap 2.81 eV, as in HSE06. The band gap in HSE06 is 2.68 eV, and without phonons nothing is absorbed between the two.", "The transition across r²SCAN+U+rVV10's least direct gap is weak: its Kane energy 2|p|²/m is 0.70 eV, as a mean over polarisations. The first transition at that point whose mean Kane energy is 1 eV or more lies 0.16 eV higher.", "The polarisations' onsets lie close together: their spread, from where one reaches 1 per μm to where all do, is 0.06 eV.", "Up to 10 eV, the mean ε₂, smoothed by 0.1 eV, has peaks of 3.5 at 3.1 eV, 2.4 at 3.8 eV, 4.2 at 5.7 eV and 4.7 at 9.0 eV.", "Sunlight (AM1.5G) offers 4.2 mA/cm² above the band gap of 2.68 eV, of which a film 500 nm thick on a mirror, with no reflection at its front, absorbs 3.0 by direct transitions. With only the radiative loss of a perfect absorber with that gap, a film's efficiency would be 6.5%.", "The order of its spins splits polarisations that the given structure makes alike, so the spread of the onsets is unsure, and the birefringence may owe something to that order.", "Spin–orbit coupling, which is left out, narrows the band gap by an estimated 0.15 eV, and may move the onsets by as much. The Abbe number would be lower, with the edge so near to blue light."]}, "run_times": {"this_property": ["HSE06 single point with band energies (20 atoms, 16 k-points, bands at 3 k-points, spin-polarised): 83 s on 16 vCPUs (Intel Xeon).", "r²SCAN+U+rVV10 single point with independent-particle optics (20 atoms, 64 k-points, 215 bands, k·p interpolation between the k-points, spin-polarised): 31 s on 16 vCPUs (AMD EPYC).", "r²SCAN+U+rVV10 single point with independent-particle optics (20 atoms, 64 k-points, 1 k-point for the optics, 50 empty bands, spin-polarised): 26 s on 16 vCPUs (AMD EPYC).", "Together these used 37 vCPU-minutes."]}}